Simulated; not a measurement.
{"formula": "Y3ScO6", "space_group": "Cmc2_1", "property": "surface energy and band edges", "of": {"face": "(1 0 0)", "termination": "Y, with 2 O at 1.26 Å beneath it as cut"}, "method": {"name": "r²SCAN on a slab, with HSE06 for the band edges that are marked so", "program": "dft", "known_error": "In our tests on ten faces, ionisation energies were on average 0.4 eV off in HSE06 and 0.8 in r²SCAN, and up to 1.1 and 1.7 too low (MgO), and seven faces' affinities 0.3 and 0.4 eV off on average, and up to 0.9 and 1.2; the surface energy is untested."}, "notes": ["The band edges are the crystal's own, and leave out the face's states in the gap.", "The cut isn't flat, but goes round some atoms.", "The cut breaks 26.4 Y–O (2.30 to 2.76 Å) bonds per nm², for the two new faces together.", "The slab is bare and stoichiometric. A learned potential (PET-OMat) chose its cut and starting positions, from which r²SCAN relaxed it, with its middle held. A reconstruction may have been missed.", "The remaining notes are on the crystal's structure and ground state.", "The gap in r²SCAN is typically 20 to 30% too narrow, by our tests."], "caution": "Some of these results are doubtful; see the notes after them.", "values": {"surface_energy_J_per_m2": 1.53, "ionisation_energy_eV": 3.94, "electron_affinity_eV": -0.36, "ionisation_energy_hse06_eV": 4.59, "electron_affinity_hse06_eV": -0.8, "gap_at_face_eV": 2.68, "empty_surface_states_below_conduction_bottom_eV": 1.63, "tensile_surface_stress_averaged_over_directions_N_per_m": 0.4, "outer_atoms_move_out_from_slab_middle_A": {"Y": -0.65}}, "structure": {"cell": {"a": 8.909, "b": 10.938, "c": 5.533}, "sites": [["Y", "4a", 0, 0.1028, 0], ["Y", "8b", 0.1998, 0.3874, 0.053], ["Sc", "4a", 0, 0.3388, 0.57], ["O", "4a", 0, 0.2775, 0.2254], ["O", "4a", 0, 0.4825, 0.8346], ["O", "8b", 0.1557, 0.2477, 0.7494], ["O", "8b", 0.1608, 0.0147, 0.2743]], "relaxed_in": "r²SCAN", "starting_structure": "a calculated one from the Alexandria database", "slab": {"atoms": 100, "thickness_A": 22.3, "surface_cell": {"a": 5.53, "b": 10.94, "gamma": 90.0}}}, "ground_state": {"method": "r²SCAN", "program": "dft", "energy_above_hull_meV_per_atom": 66, "magnetic_order": "none"}, "notes_on_the_results": {"notes": ["Relaxing forms new Y–O bonds of 2.11 Å in place of severed ones.", "The lowest of the face's empty states lies only 1.26 eV under the vacuum level, and so may reach well outside the face.", "The remaining notes are on the crystal's structure and ground state.", "The crystal lies 66 meV per atom above another structure of this formula, one built by analogy with a form of Ho₃ScO₆, in space group R-3."]}, "run_times": {"this_property": ["The learned potential PET-OMat, first guess at the structure, which DFT may not use (20 atoms): 13 s on 4 vCPUs (Intel Xeon).", "The learned potential PET-OMat, screening and relaxations of candidate slabs, 4 runs (at most 128 atoms): from 3.0 min (1 face) to 8.2 min (13 faces) on 16 vCPUs (AMD EPYC), summing to 18 min.", "r²SCAN relaxation in a fixed cell, 4 runs (cell with vacuum): from 21 s (40 atoms, 9 k-points, 6 steps) to 56 s (100 atoms, 6 k-points, 7 steps) on 16 vCPUs (Intel Xeon), summing to 2.7 min.", "r²SCAN single point, 13 runs: from 9 s (40 atoms, 12 k-points, cell with vacuum) to 12 min (100 atoms, 56 k-points, cell with vacuum) on 16 vCPUs, summing to 33 min.", "r²SCAN single point, 5 runs: from 24 s (20 atoms, 48 k-points) to 47 s (20 atoms, 63 k-points) on 4 vCPUs (Intel Xeon), summing to 2.9 min.", "r²SCAN single point with band energies, 2 runs (cell with vacuum): 2.0 min (60 atoms, 12 k-points, bands at 22 k-points) and 2.7 min (100 atoms, 8 k-points, bands at 18 k-points) on 16 vCPUs (Intel Xeon).", "r²SCAN single point with band energies (20 atoms, 36 k-points, bands at 1 k-point): 17 s on 4 vCPUs (Intel Xeon).", "HSE06 single point with band energies (20 atoms, 36 k-points, bands at 3 k-points): 62 s on 16 vCPUs (Intel Xeon).", "HSE06 single point, 2 runs (6 k-points, cell with vacuum): 69 s (40 atoms) and 71 s (60 atoms) on 16 vCPUs.", "Together these used 17 vCPU-hours.", "These runs were for 5 cuts of its faces together."]}}